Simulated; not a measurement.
{"formula": "NiPdV2O8", "space_group": "P-3m1", "property": "band gap and magnetic moments under pressure", "method": {"name": "r²SCAN+U (U = 2.4 eV on Ni and 1 eV on V), from cells of slightly less and more volume with the shape and atoms relaxed, at 0 K", "program": "dft", "known_error": "In our tests of r²SCAN on nine mostly stiff crystals without moments, the gap's dE/d ln V was on average 1.0 eV from the measured one and its dE/dP 7 meV per GPa, though a soft crystal's error per GPa can be many times that, and those tests say nothing of a magnet's slopes."}, "notes": ["The remaining notes are on the crystal's structure and ground state.", "In our tests on oxides of divalent Mn or Ni, the gap in r²SCAN with a U was mostly too narrow, by up to 1.8 eV.", "r²SCAN+U can choose the wrong magnetic order, or give one to a crystal that really has none."], "caution": "Some of these results are doubtful; see the notes after them.", "values": {"gap_slope_with_pressure_meV_per_GPa": 5.9, "gap_slope_with_log_volume_eV": -0.69, "least_direct_gap_slope_with_log_volume_eV": -0.89, "log_moment_slope_with_log_volume": -0.1, "hydrostatic_bulk_modulus_GPa": 116}, "structure": {"cell": {"a": 5.577, "c": 5.512}, "sites": [["Ni", "1a", 0, 0, 0], ["Pd", "1b", 0, 0, 0.5], ["V", "2d", "1/3", "2/3", 0.1947], ["O", "2d", "1/3", "2/3", 0.9075], ["O", "6i", 0.154, 0.846, 0.2631]], "relaxed_in": "r²SCAN+U (U = 2.4 eV on Ni and 1 eV on V)", "starting_structure": "a calculated one from the Alexandria database"}, "ground_state": {"method": "r²SCAN+U", "program": "dft", "energy_above_hull_meV_per_atom": 133, "band_gap_eV": 1.58, "magnetic_order": "ferromagnetic", "kind_of_order_is_decided_in_this_method": false}, "notes_on_the_results": {"notes": ["With 2% less and more volume (steps of 0.02 in ln V), and the shape and atoms relaxed, in the same magnetic order, the pressure changes by +2.41 and −2.23 GPa, which is a bulk modulus of 116 GPa. Each 1% of volume changes a by 0.23% and c by 0.54%.", "The r²SCAN+U gap changes by +13 meV when squeezed and by −14 meV when stretched, so dE/d ln V is −0.69 eV and dE/dP is 5.9 meV per GPa.", "The least direct gap changes by +16 meV when squeezed and by −19 meV when stretched, so its dE/d ln V is −0.89 eV and its dE/dP is 7.6 meV per GPa.", "The integral of the spin density's size, which is 0.17 μB per atom, changes by +0.21% when squeezed and by −0.17% when stretched, so d ln m/d ln V is −0.10. The net moment doesn't change.", "A slope of under 1 eV in the volume is within the method's error, so even its sign is unsure.", "The remaining notes are on the crystal's structure and ground state.", "The magnetic order is undecided, since the lowest states are too close to rank with confidence.", "The gap depends on the order: in r²SCAN+U and on the same k-points, another state, with opposed spins and no net moment, has a gap that is 0.08 eV wider."]}, "run_times": {"this_property": ["r²SCAN+U relaxation in a fixed cell, 5 runs (12 atoms, 336 k-points, spin-polarised): from 11 s (2 steps) to 20 s (5 steps) on 16 vCPUs (AMD EPYC), summing to 79 s.", "r²SCAN+U single point with band energies, 3 runs (12 atoms, 336 k-points, spin-polarised): from 10 s to 12 s (both of those: bands at 26 k-points) on 16 vCPUs (AMD EPYC), summing to 32 s.", "Together these used 30 vCPU-minutes."]}}